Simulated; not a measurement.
{"formula": "TlAgF5", "space_group": "Immm", "property": "relaxed structure and formation energy", "method": {"name": "r²SCAN", "program": "our DFT code", "known_error": "On oxides and halides in our tests, it missed measured formation enthalpies by 0.07 eV per atom and volumes by 1% on average. Its competing phases and elements may have used any of our builds. Put on one zero, their energies agreed within 0.13 meV per atom in nine of ten, but about one magnetic run in fifty ended in another state."}, "notes": ["A learned potential took the relaxation's first steps, and DFT finished it. No distortion of lower symmetry was looked for, except any that an order of spins or orbitals brings, so the crystal may be unstable against one.", "The values with spin–orbit coupling rest on a further run, with no atom moved and the spins started along c. All the others leave it out. In our tests on six compounds, our DFT code and VASP differed by 0.01 eV per atom on average in the coupling's effect on the formation energy.", "The hull is built from a list of measured and predicted phases of these elements, in the same method. Most of those were relaxed by a learned potential and then loosely by DFT, which in a few left the potential's cell as it was.", "In our tests the cohesive energies of 22 transition metals missed by 0.4 eV per atom on average, and a compound carries its elements' errors in proportion.", "Without spin–orbit coupling, which lowers free atoms of Tl, Pb, Bi and Po, the cohesive energy is too high.", "A label such as F1 counts that element's sites, in the structure's order.", "The formation energy is relative to hcp Tl, fcc Ag and F₂ molecules.", "Our list of phases has no other structure of this formula, so none was compared.", "Its gap is called direct or indirect in the zone of the magnetic cell, which is twice as large as the crystal's primitive cell and folds its bands.", "r²SCAN can choose the wrong magnetic order, or give one to a crystal that really has none."], "caution": "Some of these results are doubtful; see the notes after them.", "structure": {"cell": {"a": 4.243, "b": 6.747, "c": 8.41}, "sites": [["Tl", "2a", 0, 0, 0], ["Ag", "2c", 0.5, 0.5, 0], ["F", "2b", 0, 0.5, 0.5], ["F", "4g", 0, 0.3134, 0], ["F", "4i", 0, 0, 0.2611]], "relaxed_in": "r²SCAN", "before_relaxation": {"source": "a calculated one from the Alexandria database", "space_group": "Immm", "cell": {"a": 4.305, "b": 6.898, "c": 8.518}, "sites": [["Tl", "2a", 0, 0, 0], ["Ag", "2c", 0.5, 0.5, 0], ["F", "2b", 0, 0.5, 0.5], ["F", "4g", 0, 0.3116, 0], ["F", "4i", 0, 0, 0.2605]]}}, "values": {"formation_energy_eV_per_atom": -1.613, "energy_above_hull_meV_per_atom": 103, "cohesive_energy_eV_per_atom": 2.95, "band_gap_eV": 0.76, "gap_is_direct": false, "least_direct_gap_eV": 0.98, "density_g_per_cm3": 5.62, "volume_Å3_per_atom": 17.2, "magnetic_order": "antiferromagnetic", "kind_of_order_is_decided_in_this_method": true, "net_moment_μB_per_formula_unit": 0.0, "formation_energy_with_spin_orbit_eV_per_atom": -1.595, "band_gap_with_spin_orbit_eV": 0.73, "dimensions_of_bonding": 3, "is_polar": false, "nearest_neighbours_Å": {"Ag–F": 2.01, "Tl–F": 2.11}, "neighbours": {"Tl": "6 F (2 at 2.11, 2 at 2.12 and 2 at 2.20 Å) [TlF₆ octahedron]", "Ag": "6 F (2 at 2.01 and 4 at 2.47 Å, the nearest two 180° apart)", "F1": "2 Tl at 2.12 Å (180° apart)", "F2": "1 Tl at 2.11 Å and 2 Ag at 2.47 Å", "F3": "1 Ag at 2.01 Å and 1 Tl at 2.20 Å (Ag–F–Tl 180°)"}, "shortest_distances_of_other_pairs_Å": {"Tl–Ag": 3.98}, "lowest_mixture_of_other_formulas": [{"formula": "TlF3", "space_group": "Pnma", "share_of_atoms": 0.571, "formation_energy_eV_per_atom": -2.006, "structure_is_from": "the Materials Project"}, {"formula": "AgF2", "space_group": "Pbca", "share_of_atoms": 0.429, "formation_energy_eV_per_atom": -1.328, "structure_is_from": "the Materials Project"}], "energy_above_that_mixture_meV_per_atom": 103}, "notes_on_the_results": {"notes": ["Through its 6 F, Tl shares corners with 2 Tl (Tl–F–Tl 180°) and 6 Ag. Through its 6 F, Ag shares edges with 2 Ag, and corners with 6 Tl.", "Without a U, the gap in r²SCAN of a compound with moments on an open d shell can be several times too narrow."]}, "run_times": {"relaxation_and_ground_state": ["The learned potential PET-MAD, first guess at the structure, which DFT may not use (7 atoms): 10 s on 4 vCPUs (Intel Xeon).", "Our DFT code, r²SCAN single point, 5 runs: from 5 s (7 atoms, 192 k-points, light settings) to 13 s (14 atoms, 96 k-points, spin-polarised, light settings) on 4 vCPUs (Intel Xeon), summing to 44 s.", "Our DFT code, r²SCAN single point, 5 runs (spin-polarised): from 6 s (14 atoms, 96 k-points, light settings) to 15 s (14 atoms, 189 k-points) on 16 vCPUs (Intel Xeon), summing to 43 s.", "Our DFT code, r²SCAN relaxation (7 atoms, 360 k-points, spin-polarised, 6 steps): 8 s on 16 vCPUs (Intel Xeon).", "Our DFT code, r²SCAN single point with band energies, 4 runs (14 atoms, spin-polarised): from 5 s (60 k-points, bands at 12 k-points) to 26 s (189 k-points, bands at 170 k-points) on 16 vCPUs (Intel Xeon), summing to 63 s.", "Our DFT code, r²SCAN+SOC single point with band energies (14 atoms, 60 k-points, bands at 12 k-points): 20 s on 16 vCPUs (Intel Xeon).", "Together these used 39 vCPU-minutes."]}}